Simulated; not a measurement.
{"formula": "Cu2GeSe3", "space_group": "Imm2", "property": "Seebeck coefficient against doping and temperature", "of": {"carriers": "holes"}, "method": {"name": "Boltzmann equation at a constant relaxation time, on r²SCAN's bands with spin–orbit coupling", "program": "The DFT code and BoltzTraP2 26.3.1", "known_error": "In our tests on six undoped semimetals at 300 K, it had the wrong sign in four, and missed the measured coefficients by 9 to 177 μV/K. Our only test on a doped crystal whose bands overlap by over 0.1 eV in r²SCAN was Cu₃SbSe₄, which is really a semiconductor, and there it missed measured coefficients by up to 340 μV/K."}, "notes": ["BoltzTraP2 interpolated the bands from 641 k-points that symmetry leaves distinct, and misses further points near the edges by about 1 meV.", "Each mass is that of one parabolic band with as many holes and the same conductivity or Seebeck coefficient. Those are of the holes alone, and count the undoped crystal's own among them.", "The values without an axis are for grains of all orientations side by side.", "While one sign of carrier conducts, the coefficient depends on how the relaxation time changes with energy, and not on its length. The second set of values has scattering in proportion to the density of states, which in doped crystals missed measurements by more, nearly always falling short, and sometimes had the wrong sign. Among undoped semimetals it had the measured sign in CoSi, NbP, NbAs and TaAs, but on r²SCAN's bands not in Fe₂VAl.", "Doping only moves the Fermi level in the static crystal's bands, which is crude at 10²¹ per cm³. Phonon drag and polarons are left out, and whether the crystal can be so doped or so heated isn't calculated.", "The remaining notes are on the crystal's structure and ground state.", "r²SCAN puts Cu's and Ag's filled d levels too high, so such a compound's gap is typically 0.6 to 1.1 eV too narrow, and can close."], "caution": "Some of these results are doubtful; see the notes after them.", "values": {"net_doping_per_cm3": [1e+18, 1e+19, 1e+20, 1e+21], "seebeck_coefficient_microvolt_per_K": {"300 K": [3, 3, 7, 25], "600 K": [-8, -7, 1, 46], "900 K": [-12, -11, -4, 54]}, "seebeck_coefficient_with_scattering_by_density_of_states_microvolt_per_K": {"300 K": [-21, -20, -13, 6], "600 K": [-37, -37, -32, 4], "900 K": [-44, -44, -42, -10]}, "seebeck_coefficient_by_axis_microvolt_per_K": {"a": {"300 K": [1, 1, 6, 22], "600 K": [-18, -17, -8, 36], "900 K": [-32, -31, -23, 36]}, "b": {"300 K": [-29, -29, -30, 21], "600 K": [-39, -39, -37, 45], "900 K": [-23, -23, -19, 67]}, "c": {"300 K": [34, 34, 35, 32], "600 K": [47, 47, 52, 63], "900 K": [56, 57, 63, 84]}}, "conductivity_over_relaxation_time_1e18_per_ohm_m_s": {"300 K": [26, 26, 26, 36], "600 K": [30, 30, 29, 38], "900 K": [35, 35, 34, 41]}, "conductivity_over_relaxation_time_by_axis_1e18_per_ohm_m_s": {"a": {"300 K": [47, 47, 48, 65], "600 K": [55, 55, 55, 67], "900 K": [66, 66, 65, 71]}, "b": {"300 K": [14, 14, 13, 9.2], "600 K": [15, 14, 14, 12], "900 K": [16, 16, 15, 16]}, "c": {"300 K": [17, 17, 19, 34], "600 K": [19, 19, 20, 35], "900 K": [22, 22, 23, 36]}}, "undoped_seebeck_coefficient_microvolt_per_K": {"300 K": 3, "600 K": -8, "900 K": -12}, "undoped_seebeck_coefficient_with_scattering_by_density_of_states_microvolt_per_K": {"300 K": -21, "600 K": -37, "900 K": -44}, "undoped_seebeck_coefficient_by_axis_microvolt_per_K": {"a": {"300 K": 1, "600 K": -18, "900 K": -32}, "b": {"300 K": -29, "600 K": -39, "900 K": -23}, "c": {"300 K": 34, "600 K": 47, "900 K": 56}}, "undoped_conductivity_over_relaxation_time_1e18_per_ohm_m_s": {"300 K": 26, "600 K": 30, "900 K": 35}, "undoped_conductivity_over_relaxation_time_by_axis_1e18_per_ohm_m_s": {"a": {"300 K": 47, "600 K": 55, "900 K": 66}, "b": {"300 K": 14, "600 K": 15, "900 K": 16}, "c": {"300 K": 17, "600 K": 19, "900 K": 22}}, "undoped_carriers_of_each_sign_per_cm3": {"300 K": 2.2e+20, "600 K": 2.8e+20, "900 K": 3.7e+20}, "fermi_level_below_the_valence_band_top_eV": {"300 K": [0.11, 0.11, 0.12, 0.26], "600 K": [0.1, 0.1, 0.12, 0.25], "900 K": [0.09, 0.09, 0.11, 0.24]}, "conductivity_mass_in_electron_masses": {"300 K": [0.61, 0.61, 0.65, 0.89], "600 K": [0.71, 0.72, 0.74, 0.91], "900 K": [0.82, 0.82, 0.83, 0.96]}, "seebeck_mass_in_electron_masses": {"300 K": [1.2, 1.2, 1.2, 1.4], "600 K": [1.2, 1.2, 1.3, 1.4], "900 K": [1.3, 1.3, 1.4, 1.5]}, "highest_power_factor_over_relaxation_time_1e10_W_per_m_K2_s": {"300 K": 2.3, "600 K": 7.9, "900 K": 12}, "doping_at_that_power_factor_per_cm3": {"300 K": 1e+21, "600 K": 1e+21, "900 K": 1e+21}, "seebeck_coefficient_at_that_power_factor_microvolt_per_K": {"300 K": 25, "600 K": 46, "900 K": 54}, "overlap_of_these_bands_eV": 0.33}, "structure": {"cell": {"a": 3.986, "b": 11.728, "c": 5.537}, "sites": [["Cu", "4d", 0, 0.3327, 0], ["Ge", "2a", 0, 0, 0.0292], ["Se", "2b", 0, 0.5, 0.2548], ["Se", "4d", 0, 0.1698, 0.2629]], "relaxed_in": "r²SCAN", "starting_structure": "a calculated one from the Materials Project"}, "ground_state": {"method": "r²SCAN", "program": "dft", "energy_above_hull_meV_per_atom": 12, "magnetic_order": "none"}, "notes_on_the_results": {"notes": ["The undoped crystal's own electrons and holes change the coefficient by 10 μV/K or more up to 10²¹ per cm³ at 300 K, up to 10²¹ at 600 K and up to 10²¹ at 900 K, and the second set's often at heavier doping and lower temperature too. Those values, of which some even have their sign reversed, hang on the overlap, and on giving electrons and holes the same relaxation time. r²SCAN can close a real gap.", "The bands have an overlap of 0.33 eV, against an overlap of 0.33 eV without spin–orbit coupling. A narrow gap or an overlap can change much with the method, and these results with it.", "Within 0.3 eV of their top, the valence bands have maxima at a point near k = (0, 0.16, 0.05) (2 valleys, with one spin) and at a point near k = (0.01, 0.09, 0) (2 valleys, with one spin, 0.22 eV lower). Here k is in the reciprocal axes of the conventional cell. Valleys with a barrier of under 15 meV between them count as one. Where the coupling parts the spins, a valley that is named for a point may lie beside it.", "If the real crystal has a gap, even HSE06 may leave it too narrow or closed, since the structure was relaxed without one, which can move the bonds that set it.", "The undoped values hang on the overlap, and the coefficient above all on the assumption that electrons and holes have the same relaxation time. At 300 K the two sets disagree even in its sign, so the bands alone don't settle it.", "The highest power factor is sought among the dopings of 10¹⁷ to 10²¹ per cm³ that give the coefficient the carriers' own sign, and leave the Fermi level within 0.5 eV of the overlap. At 300, 600 and 900 K it is still rising at one of those limits. At 300, 600 and 900 K its coefficient is under 100 μV/K in size, so the carriers' own conduction of heat would leave a poor thermoelectric."]}, "run_times": {"this_property": ["r²SCAN+SOC single point with band energies, 4 runs (6 atoms, 432 k-points): from 43 s (bands at 65 k-points) to 88 s (bands at 256 k-points) on 16 vCPUs (AMD EPYC), summing to 4.0 min.", "BoltzTraP2, band interpolation and Boltzmann transport (6 atoms, 10 bands, 641 irreducible k-points): 34 s on 4 vCPUs (AMD EPYC).", "BoltzTraP2, band interpolation and search for valleys (6 atoms, 10 bands, 641 irreducible k-points): 27 s on 4 vCPUs (AMD EPYC).", "Together these used 68 vCPU-minutes."]}}